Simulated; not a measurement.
{"formula": "Ba2AsSe3Br", "space_group": "Pnma", "property": "relaxed structure and formation energy", "method": {"name": "r²SCAN+rVV10", "program": "dft"}, "notes": ["A learned potential took the relaxation's first steps, and DFT finished it. No distortion of lower symmetry was looked for, except any that an order of spins or orbitals brings, so the crystal may be unstable against one.", "The hull is built from a list of measured and predicted phases of these elements, in the same method. Most of those were relaxed by a learned potential and then loosely by DFT, which in a few left the potential's cell as it was.", "A label such as Ba1 counts that element's sites, in the structure's order.", "Our list of phases has no other structure of this formula, so none was compared.", "The gap in r²SCAN+rVV10 is typically 20 to 30% too narrow, by our tests."], "values": {"formation_energy_eV_per_atom": -1.686, "energy_above_hull_meV_per_atom": 0, "cohesive_energy_eV_per_atom": 4.13, "band_gap_eV": 2.07, "gap_is_direct": false, "least_direct_gap_eV": 2.2, "density_g_per_cm3": 5.09, "volume_Å3_per_atom": 31.08, "magnetic_order": "none", "dimensions_of_bonding": 3, "is_polar": false, "nearest_neighbours_Å": {"As–Se": 2.38, "Ba–Se": 3.24, "Ba–Br": 3.29}, "neighbours": {"Ba1": "6 Se at 3.24 to 3.49 Å and 3 Br (1 at 3.35 and 2 at 3.69 Å)", "Ba2": "2 Br at 3.29 and 3.64 Å, 6 Se (2 at 3.30, 2 at 3.31 and 2 at 3.61 Å) and 1 As at 3.44 Å [3 more As at 4.19 to 4.25 Å]", "As": "3 Se at 2.38 Å and 1 Ba at 3.44 Å", "Se1": "1 As at 2.38 Å and 4 Ba (1 at 3.24, 1 at 3.33 and 2 at 3.61 Å)", "Se2": "1 As at 2.38 Å and 4 Ba at 3.30 to 3.49 Å", "Br": "5 Ba at 3.29 to 3.69 Å"}, "lowest_mixture_of_other_formulas": [{"formula": "Ba2As2Se5", "space_group": "P2_1", "share_of_atoms": 0.643, "formation_energy_eV_per_atom": -1.222, "structure_is_from": "the Materials Project"}, {"formula": "BaBr2", "space_group": "Pnma", "share_of_atoms": 0.214, "formation_energy_eV_per_atom": -2.556, "structure_is_from": "the Materials Project"}, {"formula": "BaSe", "space_group": "Fm-3m", "share_of_atoms": 0.143, "formation_energy_eV_per_atom": -2.395, "structure_is_from": "the Materials Project"}], "energy_above_that_mixture_meV_per_atom": -11}, "structure": {"cell": {"a": 12.281, "b": 7.091, "c": 9.993}, "sites": [["Ba", "4c", 0.1291, 0.25, 0.1421], ["Ba", "4c", 0.1592, 0.25, 0.6901], ["As", "4c", 0.4117, 0.25, 0.9715], ["Se", "4c", 0.395, 0.25, 0.2089], ["Se", "8d", 0.209, 0.0017, 0.4175], ["Br", "4c", 0.4479, 0.25, 0.6081]], "relaxed_in": "r²SCAN+rVV10", "before_relaxation": {"source": "a calculated one from the Open Quantum Materials Database", "space_group": "Pnma", "cell": {"a": 12.464, "b": 7.181, "c": 10.052}, "sites": [["Ba", "4c", 0.1288, 0.25, 0.1436], ["Ba", "4c", 0.1594, 0.25, 0.6907], ["As", "4c", 0.4109, 0.25, 0.9714], ["Se", "4c", 0.3934, 0.25, 0.2098], ["Se", "8d", 0.2099, 0.0016, 0.4174], ["Br", "4c", 0.45, 0.25, 0.6093]]}}, "notes_on_the_results": {"notes": ["Through its 6 Se and 3 Br, Ba1 shares faces with 3 Ba and 1 As, edges with 5 Ba, and corners with 9 Ba and 3 As. Through its 6 Se and 2 Br, Ba2 shares faces with 3 Ba, edges with 3 Ba and 3 As, and corners with 9 Ba. Through its 3 Se, As shares a face with 1 Ba, edges with 3 Ba, and corners with 3 Ba.", "The formation energy is relative to bcc Ba, grey As, trigonal Se and solid Br₂.", "The relaxed crystal is itself among the listed phases, one from OQMD.", "No moments survive from a start with parallel spins.", "The band gap is indirect, from the zone-boundary point k = (0.5, 0, 0) to the zone-boundary point k = (0.5, 0, 0.5). The least direct gap lies at a point near k = (0.33, 0, 0.33). Here k is in the reciprocal axes of the conventional cell."], "on_the_method": {"known_error": "On compounds with a large volume per atom in our tests, it missed measured formation enthalpies by 0.06 eV per atom and volumes by 1.7% on average. Its competing phases and elements may have used any of our builds. Put on one zero, their energies agreed within 0.13 meV per atom in nine of ten, but about one magnetic run in fifty ended in another state."}}, "run_times": {"relaxation_and_ground_state": ["The learned potential PET-MAD, first guess at the structure, which DFT may not use (28 atoms): 12 s on 4 vCPUs (AMD EPYC).", "r²SCAN+rVV10 single point, 2 runs (28 atoms): 16 s (12 k-points, spin-polarised) and 21 s (54 k-points) on 16 vCPUs (Intel Xeon).", "r²SCAN+rVV10 relaxation (28 atoms, 12 k-points, 7 steps): 28 s on 16 vCPUs (Intel Xeon).", "r²SCAN+rVV10 single point with band energies, 2 runs (28 atoms, 12 k-points): 33 s (bands at 26 k-points) and 44 s (bands at 49 k-points) on 16 vCPUs (Intel Xeon).", "Together these used 39 vCPU-minutes."]}}